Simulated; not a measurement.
{"formula": "TaVMoO6", "space_group": "P-31c", "property": "orbital make-up of the electronic states", "method": {"name": "r²SCAN+U (U = 1 eV on V and 2.7 eV on Mo), with Löwdin's projections of the states", "program": "our DFT code", "known_error": "In our tests on eleven compounds of Cr to Ni, VASP's U, which acts on other orbitals than our DFT code's, gave the d states 1 to 9 points more of the valence edge, in one made the lowest empty state another band's, and moved the d states' centre up by up to 0.4 eV and the anion's p down by up to 0.6 in the five where those were compared, while another choice of orbitals often changes a share by 10 to 60% of itself."}, "notes": ["Our DFT code projects the states on free atoms' orbitals, made orthogonal by Löwdin's method, and our own script averages over energy, so counts and shares are approximate.", "A shell's centre is the mean energy of the middle 80% of its filled states, over all its element's atoms, and its marks are the means around their 10% and 90% points. Its count includes its share of the bonds, so a formally empty shell has one too.", "What a shell has below the lowest energy that is counted, as in the 2s bands of N, O and F, is left out, so its count can be short.", "Energies are from the Fermi level, and states are counted down to −12 eV. A shell may have gaps between its marks, so its centre is a mean and needn't be a level. Weight in a distant band can pull a mark far out, and the centre too.", "The U lowers the filled states of the shell that it acts on and raises the empty ones, so these figures depend on its size.", "Densities of states are of both spins, and are converged to about 5%, except beside narrow peaks and in dips. Those at the Fermi level are averaged over about 0.1 eV, so beside a steep edge they take in its tail.", "The rest of the states lies in shells that aren't named, such as most elements' outer s, or in no orbital, as between the atoms. Most metals' empty p shells aren't projected on, so their neighbours' counts and shares take in part of that weight.", "These states are calculated without spin–orbit coupling, which would split Ta 5d.", "The remaining notes are on the crystal's structure and ground state.", "r²SCAN+U can choose the wrong magnetic order, or give one to a crystal that really has none."], "caution": "Some of these results are doubtful; see the notes after them.", "values": {"filled_shells": {"Ta 5d": {"electrons_per_atom": 2.3, "centre_eV": -5.64, "lower_mark_eV": -7.0, "upper_mark_eV": -2.8}, "V 3d": {"electrons_per_atom": 3.1, "centre_eV": -2.61, "lower_mark_eV": -6.2, "upper_mark_eV": -0.2}, "Mo 4d": {"electrons_per_atom": 3.7, "centre_eV": -4.07, "lower_mark_eV": -6.9, "upper_mark_eV": -0.8}, "O 2p": {"electrons_per_atom": 4.9, "centre_eV": -4.41, "lower_mark_eV": -6.7, "upper_mark_eV": -2.4}}, "states_at_the_fermi_level_per_eV_per_atom": 0.031, "mean_states_per_eV_per_atom_in_ranges_from_the_fermi_level": {"−1.5 to 0 eV": 0.29, "−0.3 to 0 eV": 0.38, "0 to 0.3 eV": 0.016, "0 to 1.5 eV": 0.14}, "shares_at_the_fermi_level_percent": {"V 3d": 54, "O 2p": 31, "Mo 4d": 11, "Ta 5d": 2, "the rest": 2}, "states_at_the_fermi_level_per_eV_per_atom_of_its_element": {"Ta 5d": 0.006, "V 3d": 0.15, "Mo 4d": 0.03, "O 2p": 0.015}}, "structure": {"cell": {"a": 5.058, "c": 8.998}, "sites": [["Ta", "2c", "1/3", "2/3", 0.25], ["V", "2d", "2/3", "1/3", 0.25], ["Mo", "2b", 0, 0, 0], ["O", "12i", 0.0034, 0.335, 0.1311]], "relaxed_in": "r²SCAN+U (U = 1 eV on V and 2.7 eV on Mo)", "starting_structure": "a calculated one from the Alexandria database"}, "ground_state": {"method": "r²SCAN+U", "program": "our DFT code", "energy_above_hull_meV_per_atom": 74, "magnetic_order": "ferromagnetic", "kind_of_order_is_decided_in_this_method": false}, "notes_on_the_results": {"notes": ["Averaged over about 0.1 eV, the curve that gives the ranges' means has 0.139 at its own Fermi level, so the figures at the Fermi level depend much on how the states are smeared and sampled.", "Within 1.5 eV of the Fermi level the density of states, per eV and atom and averaged over about 0.1 eV, is highest (0.45) at +1.35 eV. It stays above half of that from +1.23 to +1.48 eV. Within 1.5 eV of the Fermi level it is lowest (0.016) at +0.15 eV.", "The remaining notes are on the crystal's structure and ground state.", "The magnetic order is undecided, since the lowest states are too close to rank with confidence.", "The gap depends on the order: in r²SCAN+U and on the same k-points, another state, with opposed spins and no net moment, has a gap of 0.77 eV.", "The V and Mo ions lie on a symmetry axis and, by a rough count from the net moment, may have their d level partly filled, and no run started from a Jahn–Teller distortion that alternates from ion to ion. So r²SCAN+U could have missed a gap that needs such a distortion, or an order of the orbitals or charges.", "The electrons with a U may settle in several states, and this is the lowest that a search found in this cell.", "The crystal comes out as a metal with its U, which suits insulators: a U favours moments, and an order of charges or orbitals that would open a gap can be missed."]}, "run_times": {"this_property": ["Our DFT code, r²SCAN+U single point with density of states (18 atoms, 256 k-points, 1,800-point k-mesh for the density of states, spin-polarised): 50 s on 16 vCPUs (AMD EPYC)."]}}